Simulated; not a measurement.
{"formula": "Ba2ZnB2S6", "space_group": "C2/m", "property": "electric field gradients and quadrupole couplings", "method": {"name": "r²SCAN", "program": "dft", "known_error": "In our tests on 74 crystals, 83 quadrupole couplings of various elements lay typically 10% from the measured ones, and within 25% four times in five, though small ones can be far off."}, "notes": ["The gradients are for atoms at rest. Vzz is the tensor's principal value of largest size. A coupling is the size of eQVzz/h, for the isotope's tabulated quadrupole moment Q (Stone, IAEA, INDC(NDS)-0833, 2021). A site's number counts its element's sites in the structure's order.", "The remaining notes are on the crystal's structure and ground state.", "The gap in r²SCAN is typically 20 to 30% too narrow, by our tests."], "caution": "Some of these results are doubtful; see the notes after them.", "values": {"sites": {"Ba": {"Vzz_1e21_V_per_m2": -4.07, "asymmetry": 0.66, "isotope": "137Ba", "quadrupole_coupling_size_MHz": 23.2, "highest_NQR_line_MHz": 12.4}, "Zn": {"Vzz_1e21_V_per_m2": 11.1, "asymmetry": 0.1, "isotope": "67Zn", "quadrupole_coupling_size_MHz": 32.8, "highest_NQR_line_MHz": 9.81}, "B": {"Vzz_1e21_V_per_m2": 2.49, "asymmetry": 0.14, "Vzz_axis": "at 88° to its shortest bond (to S)", "isotope": "11B", "quadrupole_coupling_size_MHz": 2.44, "highest_NQR_line_MHz": 1.22}, "S1": {"Vzz_1e21_V_per_m2": -9.98, "asymmetry": 0.75, "isotope": "33S", "quadrupole_coupling_size_MHz": 16.7, "highest_NQR_line_MHz": 9.12}, "S2": {"Vzz_1e21_V_per_m2": -9.23, "asymmetry": 0.88, "isotope": "33S", "quadrupole_coupling_size_MHz": 15.5, "highest_NQR_line_MHz": 8.69}}}, "structure": {"cell": {"a": 11.6, "b": 6.363, "c": 7.447, "beta": 115.45}, "sites": [["Ba", "4i", 0.1999, 0, 0.7003], ["Zn", "2a", 0, 0, 0], ["B", "4i", 0.4537, 0, 0.2274], ["S", "4i", 0.2869, 0, 0.171], ["S", "8j", 0.0444, 0.2536, 0.2702]], "relaxed_in": "r²SCAN", "starting_structure": "a calculated one from the Alexandria database"}, "ground_state": {"method": "r²SCAN", "program": "dft", "energy_above_hull_meV_per_atom": 91, "magnetic_order": "none"}, "notes_on_the_results": {"notes": ["By Löwdin's projections, B's p orbital along the axis of Vzz holds 0.59 electrons, and the two across it 0.83 each on average. These counts move charge from anions to cations, so they compare only between sites with like neighbours, and to about 0.03 electron. In our tests such counts followed large changes of a gradient, but not always those of about 10%.", "Where the asymmetry is near 1, Vzz's sign and axis say little."]}, "run_times": {"this_property": ["r²SCAN single point with electric field gradients (11 atoms, 180 k-points): 16 s on 4 vCPUs (AMD EPYC).", "r²SCAN single point (11 atoms, 180 k-points): 23 s on 4 vCPUs (AMD EPYC).", "Together these used 2.6 vCPU-minutes."]}}